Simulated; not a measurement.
{"formula": "La2Ni5Cu5", "space_group": "Pmmm", "property": "plasma frequency and Fermi velocity", "method": {"name": "r²SCAN", "program": "The DFT code and BoltzTraP2 26.3.1", "known_error": "In our tests on 28 metals, its plasma frequencies missed the measured ones by 13% in the median and were mostly too high, most of all in the magnets Fe and FeSn, at 1.7 and 2.6 times the measured."}, "notes": ["BoltzTraP2 interpolated the bands from 504 irreducible k-points. The sums over the Fermi surface are at 300 K, without spin–orbit coupling. The plasma frequency is Drude's, unscreened. All electrons are taken to have one mean free path λ, which isn't calculated. Correlations that make electrons heavier are left out."], "values": {"plasma_frequency_eV": 3.79, "rms_fermi_velocity_1e5_m_per_s": 3.92, "resistivity_times_mean_free_path_1e-16_ohm_m2": 14.2, "lowest_plasma_frequency_eV": 3.03, "highest_plasma_frequency_eV": 4.95, "resistivity_times_mean_free_path_along_best_axis_1e-16_ohm_m2": 9.01, "resistivity_times_mean_free_path_along_worst_axis_1e-16_ohm_m2": 20.1}, "structure": {"cell": {"a": 3.936, "b": 5.083, "c": 8.761}, "sites": [["La", "1a", 0, 0, 0], ["La", "1g", 0, 0.5, 0.5], ["Ni", "1d", 0.5, 0, 0.5], ["Ni", "4v", 0.5, 0.2486, 0.251], ["Cu", "1f", 0.5, 0.5, 0], ["Cu", "2q", 0, 0, 0.3329], ["Cu", "2r", 0, 0.5, 0.1708]], "relaxed_in": "r²SCAN", "starting_structure": "a calculated one from the Materials Project"}, "ground_state": {"method": "r²SCAN", "program": "dft", "energy_above_hull_meV_per_atom": 0, "magnetic_order": "none"}, "notes_on_the_results": {"notes": ["The plasma frequency is 4.95 eV along a, 3.06 along c and 3.03 along b, with a root mean square of 3.79. On their own k-mesh, these sums have 0.52 states per eV and atom at the Fermi level.", "The resistivity times λ is 9.01 × 10⁻¹⁶ Ω m² along a, 19.8 along c and 20.1 along b, with a harmonic mean of 14.2."]}, "run_times": {"this_property": ["r²SCAN single point with band energies, 5 runs (12 atoms, 252 k-points): from 11 s (bands at 90 k-points) to 38 s (bands at 320 k-points) on 16 vCPUs (AMD EPYC), summing to 1.9 min.", "BoltzTraP2, band interpolation and Boltzmann transport, 3 runs (12 atoms, 10 bands): from 3 s (90 irreducible k-points) to 6 s (504 irreducible k-points) on 4 vCPUs (AMD EPYC), summing to 13 s.", "Together these used 31 vCPU-minutes."]}}